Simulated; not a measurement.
{"formula": "BiVO4", "space_group": "I4_1/amd", "property": "orbital make-up of the electronic states", "method": {"name": "r²SCAN, with Löwdin's projections of the states", "program": "our DFT code", "known_error": "In our tests on 61 crystals, our DFT code and VASP agreed within 0.05 eV on a centre and 1 point on a share nine times in ten, but another choice of orbitals often changes a share by 10 to 60% of itself, and typically moves a centre by 0.1 eV, or by 0.3 for an early metal's d and 0.7 for a metal's p."}, "notes": ["Our DFT code projects the states on free atoms' orbitals, made orthogonal by Löwdin's method, and our own script averages over energy, so counts and shares are approximate.", "A shell's centre is the mean energy of the middle 80% of its filled states, over all its element's atoms, and its marks are the means around their 10% and 90% points. Its count includes its share of the bonds, so a formally empty shell has one too.", "What a shell has below the lowest energy that is counted, as in the 2s bands of N, O and F, is left out, so its count can be short.", "Energies are from the valence-band top, and states are counted down to −12 eV, or −17 for Bi 6s. A shell may have gaps between its marks, so its centre is a mean and needn't be a level. Weight in a distant band can pull a mark far out, and the centre too.", "The shares of the highest filled and the lowest empty state are means over any states that are degenerate with them. Those within 0.3 eV can differ, since a flatter band nearby can outweigh that state.", "The rest of the states lies in shells that aren't named, such as most elements' outer s, or in no orbital, as between the atoms. Most metals' empty p shells aren't projected on, so their neighbours' counts and shares take in part of that weight.", "These states are calculated without spin–orbit coupling, which would split Bi 6p.", "The remaining notes are on the crystal's structure and ground state.", "With spin–orbit coupling a gap in r²SCAN is usually too narrow, so it needn't be nearer the real one than the gap without."], "values": {"filled_shells": {"Bi 6s": {"electrons_per_atom": 1.8, "centre_eV": -7.7, "lower_mark_eV": -9.6, "upper_mark_eV": -0.8}, "Bi 6p": {"electrons_per_atom": 1.1, "centre_eV": -4.16, "lower_mark_eV": -4.9, "upper_mark_eV": -2.2}, "V 3d": {"electrons_per_atom": 2.9, "centre_eV": -3.35, "lower_mark_eV": -4.8, "upper_mark_eV": -1.7}, "O 2p": {"electrons_per_atom": 4.9, "centre_eV": -2.45, "lower_mark_eV": -4.5, "upper_mark_eV": -0.9}}, "shares_within_0.3_eV_of_the_valence_band_top_percent": {"O 2p": 73, "Bi 6s": 20, "V 3d": 4, "the rest": 3}, "shares_within_0.3_eV_of_the_conduction_band_bottom_percent": {"V 3d": 71, "Bi 6p": 17, "O 2p": 10, "the rest": 2}, "shares_of_the_highest_filled_state_percent": {"O 2p": 72, "Bi 6s": 24, "the rest": 3}, "shares_of_the_lowest_empty_state_percent": {"V 3d": 73, "Bi 6p": 19, "O 2p": 6, "the rest": 2}}, "structure": {"origin_choice": 2, "cell": {"a": 7.303, "c": 6.441}, "sites": [["Bi", "4a", 0, 0.75, 0.125], ["V", "4b", 0, 0.25, 0.375], ["O", "16h", 0, 0.069, 0.2059]], "relaxed_in": "r²SCAN", "starting_structure": "a measured one from the Crystallography Open Database"}, "ground_state": {"method": "r²SCAN", "program": "our DFT code", "energy_above_hull_meV_per_atom": 0, "magnetic_order": "none"}, "notes_on_the_results": {"notes": ["The remaining notes are on the crystal's structure and ground state.", "Without spin–orbit coupling, a wide gap in r²SCAN of an oxide of Bi is typically within about 10% of the measured edge of absorption."]}, "run_times": {"this_property": ["Our DFT code, r²SCAN single point with density of states (12 atoms, 5×5×5 k-mesh, 12×12×12 k-mesh for the density of states): 10 s on 16 vCPUs (AMD EPYC)."]}}